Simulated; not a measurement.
{"material": "amorphous SiO₂/largely crystalline HfO₂ with an oxide layer of 75% Nd and 25% Sr", "family": "dipole layers between amorphous silica and largely crystalline hafnia", "design": {"dopant": "Nd", "codopant": "Sr", "share": 25}, "added_cations_1e14_per_cm2": {"Nd": 5.44, "Sr": 1.81}, "method": "Learned potentials made this structure. NEP89 quenched the two films, and PET-MAD relaxed them, and then, with every mass set to 25 u, melted the middle of the stack at 5000 K, held it at 3200 K for 4.5 ps, cooled it to 1400 K in 9 ps and then to 100 K, and relaxed it. r²SCAN in our DFT code at 500 eV (PAW, Γ point, dipole correction) then relaxed it for up to 12 steps, towards 0.12 eV/Å. Atoms tagged 0 stayed where the potentials put them, and those tagged 2 moved as one body. The undoped stacks' and crystalline oxides' values were calculated beforehand in our DFT code, with the same PAW files. A threshold shift is the vacuum step of a blank, which is the same stack with a layer of HfO₂, less this stack's. The learned potential is poor for open 4f shells, so it melted La in place of Nd, and only the DFT relaxation tells the two apart. There Nd is trivalent, with its 4f electrons held in the core, so their levels are left out of the gap.", "check_against_measurements": "This method missed its check: for six elements, differences between mean shifts were 0.32 V off, where 0.25 was allowed and predicting no change gives 0.44. That supports a large change's direction, and not its size. The other quantities are unchecked. No measured shift was compared for Nd. Measured with Sr alone, in other stacks: the most negative of five caps of unknown dose (Kirsch et al., Applied Physics Letters, 2008), whose shifts were 0.25 to 0.6 V in size (Sivasubramani et al., VLSI Symposium 2007).", "limits": "There is no silicon channel, gate metal or fixed charge, and the layer was put at the interface by hand. The potentials have no explicit long-range electrostatics. PET-MAD's energies favour large dipoles more than r²SCAN's do, so it probably exaggerates differences between layers. The slab's free faces can set its gap. The melt's height is fixed by an assumed volume for each oxide, which the added thickness mostly repeats.", "note": "This is one small glass. Its step scatters from glass to glass by 0.6 to 1.2 V, depending on the layer, so only the mean of many is a prediction. A state's shares are as our DFT code divides it among the atoms, and another division would give other shares.", "caution": "Some of these results are doubtful; see the notes after them.", "zero_of_the_shifts": "The blank only adds HfO₂ to HfO₂, which should shift nothing, yet its vacuum step lies 0.26 ± 0.05 V from that of the stack with no layer, for an unknown cause. So the zero of these shifts is unsure by about that much, and those from the blank were mostly more negative than the measured ones.", "threshold_shift_of_all_cells_V": {"mean": -0.916, "standard_error": 0.079, "cells": 127, "mean_from_the_stack_with_no_layer": -0.652}, "r2SCAN": {"vacuum_step_hafnia_less_silica_eV": -1.062, "slab_gap_eV": 4.408, "highest_filled_state_shares": {"O": 0.94, "Si": 0.0, "Hf": 0.02, "Nd": 0.02, "Sr": 0.01}, "lowest_empty_state_shares": {"O": 0.4, "Si": 0.0, "Hf": 0.59, "Nd": 0.01, "Sr": 0.0}, "threshold_shift_V": 0.046, "largest_force_left_eV_per_angstrom": 0.113, "dopants": {"Nd": {"effective_coordination_number": 5.48, "oxygen_bond_angstrom": 2.383, "share_of_its_oxygens_on_Si": 0.28, "share_of_its_oxygens_on_Hf": 0.68}, "Sr": {"effective_coordination_number": 5.07, "oxygen_bond_angstrom": 2.498, "share_of_its_oxygens_on_Si": 0.5, "share_of_its_oxygens_on_Hf": 0.4}}, "Si_O_Si_bridges": 44, "oxygens_on_one_Si": 8, "O_O_bonds": 0}, "structure_from_the_learned_potentials": {"cell_angstrom": [10.5, 10.5, 30.0], "elements": "O Si O O O Si Si Si Si O O Si O O O O Si O O O O O O Si O Si O O O O O Si O O O O Si O O Si O O Si O Si Si O O O Si Si Si Si O Si Si O Si O O O Si Si O O O O O O O O O O Hf O O O Hf Hf Hf O O O Hf O O O O Hf Hf Hf Hf O Hf Hf O O O O O Hf Hf O O O Hf Hf Hf O O O O O O O Hf O O O O O O O Hf O O Hf Hf Hf O O Hf O O O O Hf O O O O O O Hf O Nd Nd O O Sr O O Nd O Nd O Sr O O O O Nd Nd", "tags": "1001110111111100000110001101011101111010101110000101000111010000011100012222111221212111111121221122212122212222111211122112121221112211221122121111111111111111111", "positions_angstrom": [[3.31, 1.399, 12.164], [4.524, 10.298, 6.11], [1.972, 4.996, 6.656], [3.099, 10.487, 9.93], [2.374, 2.397, 9.88], [3.438, 5.733, 12.045], [3.104, 3.962, 7.226], [0.526, 5.627, 11.467], [5.188, 9.167, 11.817], [0.745, 8.902, 10.418], [9.31, 7.363, 13.818], [10.361, 10.118, 11.081], [0.94, 6.114, 14.82], [8.601, 9.646, 14.889], [4.598, 0.019, 7.748], [3.506, 0.895, 5.446], [0.924, 6.164, 7.121], [7.426, 4.479, 6.503], [9.435, 8.549, 8.82], [7.63, 3.334, 13.902], [6.441, 8.043, 12.066], [1.912, 10.171, 7.051], [0.801, 6.593, 8.69], [9.848, 1.529, 6.454], [1.925, 6.395, 11.923], [6.826, 3.788, 12.621], [3.828, 8.836, 5.886], [3.984, 8.725, 12.76], [4.62, 3.964, 6.559], [3.761, 5.63, 13.606], [3.369, 4.277, 11.349], [0.018, 7.676, 9.626], [3.237, 8.404, 8.404], [7.405, 3.671, 11.069], [6.507, 5.45, 12.708], [1.006, 4.517, 10.383], [2.436, 1.113, 10.839], [7.57, 10.186, 7.703], [3.336, 5.834, 16.336], [2.565, 8.672, 6.93], [9.11, 0.118, 10.134], [9.697, 3.078, 6.861], [4.762, 1.416, 12.875], [4.585, 6.487, 11.178], [6.173, 6.517, 11.504], [2.15, 1.126, 6.329], [9.974, 0.565, 7.767], [9.91, 5.659, 6.737], [6.497, 2.114, 7.09], [2.512, 3.975, 10.021], [7.138, 0.727, 6.519], [9.75, 8.976, 13.93], [8.919, 4.444, 7.209], [8.658, 4.427, 8.827], [4.135, 9.626, 9.032], [7.315, 4.58, 9.725], [5.2, 9.155, 10.153], [9.985, 5.884, 14.164], [6.092, 4.233, 8.705], [0.932, 0.789, 11.337], [2.488, 2.455, 7.225], [8.942, 10.105, 8.585], [6.124, 3.7, 7.162], [1.508, 7.546, 6.447], [8.492, 1.073, 5.675], [7.055, 6.119, 10.218], [5.692, 0.175, 12.293], [9.994, 6.689, 10.807], [3.309, 4.565, 8.691], [6.03, 0.002, 5.574], [0.724, 1.404, 5.597], [5.439, 2.881, 12.595], [3.651, 2.736, 22.736], [5.401, 3.853, 23.017], [0.155, 5.263, 22.535], [5.395, 5.224, 24.486], [3.624, 6.868, 19.633], [7.291, 0.224, 20.335], [7.291, 5.209, 20.111], [7.154, 1.27, 24.126], [7.152, 0.013, 22.544], [4.717, 8.483, 15.836], [1.9, 10.474, 24.498], [3.627, 0.046, 20.415], [7.149, 7.987, 22.727], [3.434, 9.545, 18.679], [1.976, 9.231, 20.901], [8.362, 2.549, 16.986], [8.598, 8.001, 19.264], [0.15, 0.122, 20.396], [2.068, 2.504, 18.784], [7.536, 4.517, 16.591], [3.64, 5.264, 22.535], [5.426, 2.691, 18.287], [8.905, 3.852, 23.02], [8.898, 5.226, 24.487], [1.827, 1.254, 20.41], [4.053, 1.712, 19.436], [8.907, 10.474, 24.496], [5.402, 10.474, 24.5], [5.399, 9.104, 23.027], [3.65, 5.06, 20.372], [3.648, 0.012, 22.543], [1.008, 6.367, 19.312], [0.154, 2.737, 22.738], [3.645, 6.515, 24.12], [1.902, 3.854, 23.023], [0.033, 5.073, 20.445], [0.153, 0.014, 22.539], [0.148, 7.988, 22.73], [5.405, 2.417, 24.546], [1.894, 7.667, 24.55], [8.69, 4.799, 18.351], [5.472, 9.817, 20.811], [9.068, 1.317, 20.493], [3.653, 1.267, 24.126], [5.76, 3.442, 16.273], [5.454, 4.342, 20.865], [7.774, 9.769, 18.657], [1.904, 2.416, 24.554], [5.4, 7.664, 24.548], [10.223, 5.068, 12.766], [4.594, 1.297, 14.472], [7.147, 6.517, 24.116], [5.555, 1.002, 17.208], [7.144, 5.263, 22.531], [2.019, 8.114, 19.105], [8.9, 9.105, 23.023], [0.154, 1.265, 24.127], [0.124, 9.052, 19.135], [9.035, 6.449, 20.535], [9.092, 2.628, 18.832], [7.156, 2.738, 22.733], [8.895, 7.666, 24.547], [8.814, 9.305, 20.944], [1.909, 4.157, 20.912], [1.898, 9.105, 23.024], [3.647, 7.987, 22.736], [0.119, 1.192, 18.44], [2.578, 2.127, 16.907], [1.898, 5.225, 24.497], [8.903, 2.417, 24.553], [8.869, 3.891, 20.781], [0.148, 6.518, 24.12], [0.426, 3.747, 18.811], [10.193, 9.684, 16.883], [5.047, 6.924, 17.595], [1.653, 8.125, 17.122], [6.258, 4.614, 18.407], [7.103, 1.383, 15.249], [3.528, 4.018, 18.656], [9.298, 7.59, 17.42], [0.387, 5.839, 17.103], [6.984, 2.08, 19.418], [2.784, 7.614, 14.638], [9.17, 5.184, 15.383], [6.814, 7.83, 14.542], [0.672, 9.132, 14.675], [6.598, 6.174, 16.121], [9.692, 9.633, 12.461], [6.816, 7.034, 19.393], [3.796, 0.066, 16.445], [3.767, 3.934, 15.319]]}, "structure_after_r2SCAN": {"cell_angstrom": [10.5, 10.5, 30.0], "elements": "O Si O O O Si Si Si Si O O Si O O O O Si O O O O O O Si O Si O O O O O Si O O O O Si O O Si O O Si O Si Si O O O Si Si Si Si O Si Si O Si O O O Si Si O O O O O O O O O O Hf O O O Hf Hf Hf O O O Hf O O O O Hf Hf Hf Hf O Hf Hf O O O O O Hf Hf O O O Hf Hf Hf O O O O O O O Hf O O O O O O O Hf O O Hf Hf Hf O O Hf O O O O Hf O O O O O O Hf O Nd Nd O O Sr O O Nd O Nd O Sr O O O O Nd Nd", "tags": "1001110111111100000110001101011101111010101110000101000111010000011100012222111221212111111121221122212122212222111211122112121221112211221122121111111111111111111", "positions_angstrom": [[3.471, 1.435, 12.198], [4.524, 10.298, 6.11], [1.972, 4.996, 6.656], [3.148, 10.481, 9.974], [2.54, 2.418, 9.924], [3.549, 5.831, 12.023], [3.104, 3.962, 7.226], [0.669, 5.69, 11.438], [5.345, 9.254, 11.738], [0.79, 8.944, 10.366], [9.662, 7.5, 13.817], [10.448, 10.18, 11.045], [1.337, 6.309, 14.789], [9.036, 9.807, 14.949], [4.598, 0.019, 7.748], [3.506, 0.895, 5.446], [0.924, 6.164, 7.121], [7.426, 4.479, 6.503], [9.435, 8.549, 8.82], [7.874, 3.551, 13.845], [6.604, 8.134, 11.958], [1.912, 10.171, 7.051], [0.801, 6.593, 8.69], [9.848, 1.529, 6.454], [2.06, 6.498, 11.802], [6.964, 3.917, 12.609], [3.828, 8.836, 5.886], [4.191, 8.832, 12.745], [4.62, 3.964, 6.559], [3.888, 5.764, 13.582], [3.487, 4.354, 11.36], [0.041, 7.7, 9.623], [3.237, 8.404, 8.404], [7.466, 3.729, 11.05], [6.618, 5.561, 12.663], [1.095, 4.52, 10.401], [2.562, 1.143, 10.889], [7.57, 10.186, 7.703], [3.766, 6.074, 16.357], [2.565, 8.672, 6.93], [9.158, 0.14, 10.126], [9.697, 3.078, 6.861], [4.964, 1.47, 12.848], [4.688, 6.581, 11.142], [6.274, 6.605, 11.45], [2.15, 1.126, 6.329], [9.974, 0.565, 7.767], [9.91, 5.659, 6.737], [6.497, 2.114, 7.09], [2.607, 3.997, 10.061], [7.138, 0.727, 6.519], [10.107, 9.11, 13.922], [8.919, 4.444, 7.209], [8.658, 4.427, 8.827], [4.135, 9.626, 9.032], [7.322, 4.613, 9.704], [5.272, 9.173, 10.082], [10.38, 6.047, 14.156], [6.092, 4.233, 8.705], [1.034, 0.838, 11.324], [2.488, 2.455, 7.225], [8.942, 10.105, 8.585], [6.124, 3.7, 7.162], [1.508, 7.546, 6.447], [8.492, 1.073, 5.675], [7.107, 6.169, 10.145], [5.867, 0.278, 12.131], [10.069, 6.714, 10.824], [3.309, 4.565, 8.691], [6.03, 0.002, 5.574], [0.724, 1.404, 5.597], [5.594, 2.978, 12.651], [4.318, 2.982, 22.575], [6.069, 4.099, 22.856], [0.822, 5.509, 22.374], [6.062, 5.47, 24.325], [4.233, 7.032, 19.464], [7.932, 0.49, 20.186], [7.912, 5.426, 19.924], [7.821, 1.516, 23.966], [7.819, 0.259, 22.384], [5.149, 8.678, 15.75], [2.568, 10.72, 24.338], [4.265, 0.204, 20.253], [7.816, 8.233, 22.567], [4.146, 9.627, 18.558], [2.62, 9.418, 20.731], [8.826, 2.742, 16.85], [9.169, 8.24, 19.136], [0.76, 0.337, 20.227], [2.647, 2.713, 18.639], [7.959, 4.709, 16.44], [4.307, 5.51, 22.374], [6.013, 2.874, 18.153], [9.572, 4.098, 22.859], [9.565, 5.473, 24.326], [2.448, 1.434, 20.232], [4.628, 1.83, 19.203], [9.574, 10.72, 24.336], [6.069, 10.721, 24.339], [6.066, 9.351, 22.866], [4.296, 5.247, 20.208], [4.316, 0.258, 22.382], [1.642, 6.565, 19.14], [0.821, 2.983, 22.577], [4.312, 6.761, 23.96], [2.569, 4.1, 22.863], [0.676, 5.291, 20.301], [0.82, 0.26, 22.378], [0.815, 8.234, 22.57], [6.072, 2.663, 24.386], [2.561, 7.913, 24.389], [9.224, 4.975, 18.178], [6.134, 10.048, 20.667], [9.708, 1.564, 20.339], [4.32, 1.514, 23.966], [6.174, 3.63, 16.161], [6.103, 4.544, 20.713], [8.46, 10.059, 18.503], [2.572, 2.663, 24.393], [6.067, 7.91, 24.388], [10.494, 5.149, 12.806], [4.949, 1.266, 14.436], [7.814, 6.763, 23.955], [6.201, 1.176, 17.113], [7.812, 5.509, 22.37], [2.611, 8.311, 18.929], [9.567, 9.351, 22.862], [0.821, 1.512, 23.966], [0.735, 9.242, 19.0], [9.674, 6.665, 20.328], [9.669, 2.841, 18.643], [7.823, 2.984, 22.572], [9.562, 7.913, 24.387], [9.449, 9.544, 20.794], [2.551, 4.352, 20.746], [2.565, 9.351, 22.863], [4.314, 8.234, 22.576], [0.706, 1.386, 18.254], [3.124, 2.351, 16.744], [2.566, 5.471, 24.336], [9.57, 2.664, 24.393], [9.517, 4.128, 20.618], [0.815, 6.765, 23.96], [1.015, 3.979, 18.622], [10.736, 9.884, 16.779], [5.573, 7.148, 17.462], [2.218, 8.476, 16.948], [6.781, 4.857, 18.255], [7.571, 1.534, 15.136], [4.148, 4.163, 18.525], [9.863, 7.799, 17.307], [0.804, 6.047, 17.03], [7.592, 2.339, 19.31], [3.161, 7.813, 14.678], [9.638, 5.301, 15.373], [7.154, 8.091, 14.406], [1.075, 9.278, 14.553], [7.082, 6.393, 15.95], [9.829, 9.729, 12.461], [7.404, 7.251, 19.22], [4.37, 0.256, 16.456], [4.15, 4.146, 15.348]]}, "notes_on_the_results": {"known_limit": "Where our DFT code holds a lanthanide's 4f shell in the core, it uses pslibrary's PAW files with an added f projector. That projector was set by agreement with VASP, so a repeat in VASP isn't wholly independent. "}, "run_times": ["melt and quench of 2 cells with the learned potential PET-MAD, 64 runs (163 atoms): 2,033 to 6,012 s each on 4 vCPUs (AMD EPYC, Intel Xeon).", "r²SCAN relaxation in our DFT code, 127 runs (163 atoms): 137 to 803 s each on 16 vCPUs (AMD EPYC, Intel Xeon).", "HSE06 single point in our DFT code, 4 runs (163 atoms): 498 to 912 s each on 16 vCPUs (AMD EPYC, Intel Xeon)."]}